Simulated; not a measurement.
{"formula": "BaLa2F8", "space_group": "P4/mmm", "property": "spin–orbit splittings at the band edges", "method": {"name": "r²SCAN with spin–orbit coupling", "program": "dft", "known_error": "In our tests on 11 semiconductors with no atom heavier than tellurium, r²SCAN's split-off energies were typically 5% under the measured ones (in Carrier and Wei, arXiv:cond-mat/0403409), while its gaps are usually too narrow, and its spin splittings have had only one test against measurement (Sakano et al., arXiv:1205.3005)."}, "notes": ["The bands, and so the gap, were made self-consistent with spin–orbit coupling, with no atom moved.", "The crystal has an inversion, which with time reversal keeps every level twofold, so no band's spins are split.", "The remaining notes are on the crystal's structure and ground state.", "The gap of a halide in r²SCAN is typically 25 to 35% too narrow, by our tests."], "caution": "The crystal's structure or ground state is in some doubt; see the notes after the results.", "structure": {"cell": {"a": 5.757, "c": 6.302}, "sites": [["Ba", "1a", 0, 0, 0], ["La", "2e", 0, 0.5, 0.5], ["F", "8r", 0.2419, 0.2419, 0.288]], "relaxed_in": "r²SCAN", "starting_structure": "a calculated one from the Alexandria database"}, "values": {"r²SCAN_gap_without_the_coupling_eV": 7.05, "r²SCAN_gap_with_the_coupling_eV": 7.03, "valence_top_at": "Γ", "conduction_bottom_at": "Z", "valence_spin_splitting_meV": 0, "valence_spin_splitting_coefficient_α_eV_Å": 0, "conduction_spin_splitting_meV": 0, "conduction_spin_splitting_coefficient_α_eV_Å": 0}, "ground_state": {"method": "r²SCAN", "program": "dft", "energy_above_hull_meV_per_atom": 102, "magnetic_order": "none"}, "notes_on_the_results": {"notes": ["Without the coupling, neither edge is a threefold level that lies clear of the other bands, so no split-off energy is given.", "The remaining notes are on the crystal's structure and ground state.", "Another structure of this formula, one built by analogy with a form of BaY₂F₈, in space group C2/m, lies 64 meV per atom below the crystal."]}, "run_times": {"this_property": ["r²SCAN+SOC single point with band energies (11 atoms, 48 k-points, with a search for the band edges over many further k-points): 11 s on 16 vCPUs (AMD EPYC)."]}}